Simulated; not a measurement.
{"formula": "TiNbC", "space_group": "P3m1", "property": "surface energy and work function", "of": {"face": "(1 0 -1 0)", "terminations": ["Nb, with C at 0.89 Å beneath it as cut", "Ti, with C at 0.89 Å beneath it as cut"]}, "method": {"name": "r²SCAN on a slab", "program": "dft", "known_error": "In our r²SCAN tests on four faces of Fe and Ni, work functions were 0.25 to 1.0 eV too low, and Fe's mean surface energy matched measurement; other magnets' are untested."}, "notes": ["The slab was started in the crystal's magnetic order, and no other was tried at the face.", "The surface stress is rough: in our test on one face of a metal, it went from 0.8 to 1.9 N/m with the mesh and the thickness.", "The slab's two sides differ, so its energy and stress are their means, and any pair of numbers is in the order of the terminations.", "The slab is bare and stoichiometric. A learned potential (PET-OMat) chose its cut and starting positions, from which r²SCAN relaxed it, with its middle held. A reconstruction may have been missed, and no other thickness was tried."], "caution": "The crystal's structure or ground state is in some doubt; see the notes after the results.", "values": {"mean_surface_energy_J_per_m2": 2.84, "work_function_eV": [3.46, 3.24], "mean_tensile_surface_stress_averaged_over_directions_N_per_m": 2.1, "outer_atoms_move_out_from_slab_middle_A": [{"Nb": -0.19}, {"Ti": -0.25}]}, "structure": {"cell": {"a": 3.086, "c": 4.945}, "sites": [["Ti", "1a", 0, 0, 0], ["Nb", "1b", "1/3", "2/3", 0.4928], ["C", "1c", "2/3", "1/3", 0.2359]], "relaxed_in": "r²SCAN", "starting_structure": "a calculated one from the Alexandria database", "slab": {"atoms": 12, "thickness_A": 10.7, "surface_cell": {"a": 3.09, "b": 4.95, "gamma": 90.0}}}, "ground_state": {"method": "r²SCAN", "program": "dft", "energy_above_hull_meV_per_atom": 69, "magnetic_order": "ferromagnetic", "kind_of_order_is_decided_in_this_method": false}, "notes_on_the_results": {"notes": ["The cut breaks 26.2 Ti–Nb (3.02 to 3.08 Å), 13.1 Nb–Nb (3.09 Å), 13.1 Ti–Ti (3.09 Å), 6.6 Nb–C (2.19 Å) and 6.6 Ti–C (2.13 Å) bonds per nm², for the two new faces together.", "The remaining notes are on the crystal's structure and ground state.", "The magnetic order is undecided, since a rougher run with opposed spins, which are slight within the atomic spheres, ended near or below parallel spins and wasn't followed up. DFT often gives a metal weak moments that the real one lacks, so this one's may not be real."]}, "run_times": {"this_property": ["The learned potential PET-OMat, first guess at the structure, which DFT may not use (3 atoms): 10 s on 4 vCPUs (Intel Xeon).", "The learned potential PET-OMat, screening and relaxations of candidate slabs, 3 runs (at most 96 atoms): from 29 s (1 face) to 74 s (12 faces) on 16 vCPUs (AMD EPYC), summing to 2.3 min.", "r²SCAN relaxation in a fixed cell, 2 runs (spin-polarised, cell with vacuum): 28 s (9 atoms, 144 k-points, 4 steps) and 5.9 min (15 atoms, 84 k-points, 6 steps) on 4 vCPUs (AMD EPYC).", "r²SCAN single point, 3 runs (spin-polarised): from 46 s (3 atoms, 4,536 k-points) to 2.3 min (3 atoms, 5,040 k-points) on 4 vCPUs, summing to 4.0 min.", "r²SCAN single point (15 atoms, 180 k-points, spin-polarised, cell with vacuum): 4.7 min on 16 vCPUs (Intel Xeon Platinum 8259CL).", "r²SCAN relaxation in a fixed cell (12 atoms, 96 k-points, spin-polarised, cell with vacuum, 5 steps): 41 s on 16 vCPUs (AMD EPYC).", "r²SCAN single point (12 atoms, 198 k-points, spin-polarised, cell with vacuum): 50 s on 16 vCPUs (AMD EPYC).", "r²SCAN single point (3 atoms, 4,950 k-points, spin-polarised): 2.4 min on 4 vCPUs (AMD EPYC).", "Together these used 3.1 vCPU-hours.", "These runs were for 3 cuts of its faces together."]}}